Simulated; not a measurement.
{"formula": "RbDyW2O8", "space_group": "P-3m1", "property": "relaxed structure and formation energy", "method": {"name": "r²SCAN", "program": "our DFT code", "known_error": "On compounds of trivalent lanthanides with 4f in the core in our tests, it missed measured volumes by 1.5% and five formation enthalpies by 0.1 eV per atom on average. Its competing phases and elements may have used any of our builds. Put on one zero, their energies agreed within 0.13 meV per atom in nine of ten, but about one magnetic run in fifty ended in another state."}, "notes": ["The values with spin–orbit coupling rest on a further run, with no atom moved. All the others leave it out. In our tests on six compounds, our DFT code and VASP differed by 0.01 eV per atom on average in the coupling's effect on the formation energy.", "The hull is built from a list of measured and predicted phases of these elements, in the same method. Most of those were relaxed by a learned potential and then loosely by DFT, which in a few left the potential's cell as it was.", "A label such as O1 counts that element's sites, in the structure's order.", "The formation energy is relative to bcc Rb, hcp Dy (taken without spin, though weak 5d moments would lower that metal by about 20 meV per atom in r²SCAN with 4f frozen), bcc W and O₂ molecules.", "Dy is calculated as trivalent, with its 4f electrons held in the core, so their moment and levels are left out. Its PAW file is pslibrary's, regenerated with an added f projector that was set by agreement with VASP.", "Holding 4f in the core leaves false steps in formation energy from one lanthanide to the next. In our tests against measurement, and relative to La₂O₃, the sesquioxides in plain r²SCAN are bound too weakly by 0.4 eV for each Pr, 0.25 for Nd and 0.1 for Sm, and too strongly by up to 0.1 for Tb to Er and 0.2 for Tm. Gd's and Lu's, with 4f in the valence, are 0.15 and 0.2 too weak on that scale. The steps are smaller in alloys. The energy above the hull mostly cancels these steps. A frozen 4f shell overstates the lanthanides' contraction. In our r²SCAN tests against measured cells, insulators' volumes were typically 2% too large with Pr or Nd and 1 to 2% too small with Dy to Tm, against 0.5% too large with Y, La or Lu.", "The gap in r²SCAN is usually too narrow, but the 4f levels that are left out, above all Pr's and Tb's, can really lie inside a wide gap, and make the real one narrower still.", "With spin–orbit coupling a gap in r²SCAN is usually too narrow, so it needn't be nearer the real one than the gap without.", "Its values with spin–orbit coupling are our DFT code's without it, plus the changes that VASP finds in r²SCAN, since our DFT code can't add it with our PAW files that hold 4f electrons in the core."], "caution": "Some of these results are doubtful; see the notes after them.", "values": {"formation_energy_eV_per_atom": -2.729, "energy_above_hull_meV_per_atom": 56, "band_gap_eV": 5.1, "gap_is_direct": false, "least_direct_gap_eV": 5.2, "density_g_per_cm3": 5.16, "volume_Å3_per_atom": 19.93, "magnetic_order_without_4f_moments": "none", "formation_energy_with_spin_orbit_eV_per_atom": -2.71, "band_gap_with_spin_orbit_eV": 4.98, "least_direct_gap_with_spin_orbit_eV": 5.05, "dimensions_of_bonding": 3, "is_polar": false, "nearest_neighbours_Å": {"W–O": 1.74, "Dy–O": 2.24, "Rb–O": 3.03}, "neighbours": {"Rb": "12 O (6 at 3.03 and 6 at 3.46 Å)", "Dy": "6 O at 2.24 Å [DyO₆ octahedron, angles 86 to 94°]", "W": "4 O (1 at 1.74 and 3 at 1.79 Å) [WO₄ tetrahedron]", "O1": "1 W at 1.74 Å and 3 Rb at 3.46 Å", "O2": "1 W at 1.79 Å, 1 Dy at 2.24 Å and 1 Rb at 3.03 Å"}, "shortest_distances_of_other_pairs_Å": {"Rb–Dy": 3.84, "Rb–W": 3.94, "Dy–W": 3.98}, "lowest_mixture_of_other_formulas": [{"formula": "Rb2W4O13", "space_group": "P1", "share_of_atoms": 0.396, "formation_energy_eV_per_atom": -2.375, "structure_is_by_analogy": true}, {"formula": "Dy2WO6", "space_group": "P2/c", "share_of_atoms": 0.375, "formation_energy_eV_per_atom": -3.351, "structure_is_from": "the Materials Project"}, {"formula": "Rb2W2O7", "space_group": "P2_1/c", "share_of_atoms": 0.229, "formation_energy_eV_per_atom": -2.39, "structure_is_from": "the Materials Project"}], "energy_above_that_mixture_meV_per_atom": 15}, "structure": {"cell": {"a": 5.993, "c": 7.69}, "sites": [["Rb", "1a", 0, 0, 0], ["Dy", "1b", 0, 0, 0.5], ["W", "2d", "1/3", "2/3", 0.2453], ["O", "2d", "1/3", "2/3", 1.0193], ["O", "6i", 0.1701, 0.8299, 0.3205]], "relaxed_in": "r²SCAN", "before_relaxation": {"source": "a calculated one from the Open Quantum Materials Database", "space_group": "P-3m1", "cell": {"a": 5.942, "c": 7.482}, "sites": [["Rb", "1a", 0, 0, 0], ["Dy", "1b", 0, 0, 0.5], ["W", "2d", "1/3", "2/3", 0.2346], ["O", "2d", "1/3", "2/3", 0.9987], ["O", "6i", 0.1681, 0.8319, 0.3139]]}}, "notes_on_the_results": {"notes": ["DFT reaches this structure both by itself and after a learned potential has taken the relaxation's first steps. No distortion of lower symmetry was looked for, except any that an order of spins or orbitals brings, so the crystal may be unstable against one.", "Through its 6 O, Dy shares corners with 6 W. Through its 4 O, W shares corners with 3 Dy. That count leaves out Rb.", "The crystal lies 56 meV per atom above another structure of this formula, one built by analogy with a form of RbYW₂O₈, in space group C2/c. That structure has a formation energy of −2.784 eV per atom and 13.3 Å³ per atom, and is listed with 24 atoms in its primitive cell. On its own mesh of k-points, that structure's gap is 4.1 eV in r²SCAN.", "Another structure of this formula, one from the Materials Project in space group P2_1/c, lies 41 meV per atom below the crystal.", "No moments survive from a start with parallel spins.", "The band gap is indirect, from M to Γ. The least direct gap lies at Γ.", "In VASP's r²SCAN, the gap with spin–orbit coupling is 4.98 eV, against 5.10 eV without it. Its band edges weren't searched for again with spin–orbit coupling, so its gap with that may be too wide."]}, "run_times": {"relaxation_and_ground_state": ["The learned potential PET-OMat, first guess at the structure, which DFT may not use (12 atoms): 11 s on 4 vCPUs (Intel Xeon).", "Our DFT code, r²SCAN single point, 3 runs (12 atoms): from 12 s (48 k-points, spin-polarised) to 16 s (240 k-points) on 4 vCPUs (Intel Xeon), summing to 43 s.", "Our DFT code, r²SCAN relaxation, 2 runs (12 atoms, 36 k-points): 10 s (6 steps) and 11 s (7 steps) on 4 vCPUs (Intel Xeon).", "Our DFT code, r²SCAN single point with band energies, 2 runs (12 atoms, 36 k-points): 9 s (bands at 9 k-points) and 14 s (bands at 38 k-points) on 4 vCPUs (Intel Xeon)."]}}